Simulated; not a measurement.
{"film": "amorphous InGaZnO₄", "defect": "one H in an oxygen vacancy", "method": "Plane-wave PAW DFT in VASP 6.6.1, with the potentials In_d, Ga_d_GW, Zn, O and H, at 450 eV, in a periodic amorphous cell of about 72 metal atoms, made self-consistent at the one k-point (¼, ¼, ¼). Each run begins with a rough one in PBEsol, which in a charged cell gives a BRMIX warning, as it starts from neutral atoms. Every run is a single point at a structure that r²SCAN relaxed in our DFT code, in a cell that a learned potential had quenched. A defect's structure is a minimum from a search about one site. It needn't be the lowest there, nor its charge the stable one. The cell has one defect for about 100 O, and a uniform background cancels any charge. Its O are matched to the perfect film's by the least movement, which also names any vacant site, and a distance from the defect is from the nearest of that site and its H. r²SCAN and LAK are meta-GGAs, and HSE06 is a screened hybrid. A quadrupole coupling, as NMR sees it, is C_Q = eQV_zz/h, where V_zz is the largest principal value in size of the electric field gradient at the nucleus, with the atoms at rest and no spin. η is that tensor's asymmetry, from 0 to 1, and near 1 the sign of C_Q means little. Q is 2.85783 for ²H, −25.58 for ¹⁷O, 772 for ¹¹⁵In, 107 for ⁷¹Ga and 122 for ⁶⁷Zn, in mb (Pyykkö, Mol. Phys. 116, 1328, 2018), the last good to 8%. The cores are frozen, so their polarisation is left out. The atoms described are any H, any hydroxyl's O, the nearest metal to any H on metal and, where electrons are trapped, the nearby metal or pair of metals whose spheres gain most s electrons in r²SCAN. Beside an H, those must also match the metals that hold the electrons in our DFT code. If that leaves no O or no metal, the most changed one is added, which is that within 4 Å whose 1s level the defect moves most, up or down. In, Ga and Zn count as bonded to O within 2.65, 2.35 and 2.5 Å, and to H within 2.45, 2.2 and 2.25, and H to O within 1.3.", "film's_making": "The film is modelled by 8 cubic, periodic and stoichiometric cells of 168 atoms, with no surface and no hydrogen of their own. A learned potential cooled each from a melt, at 10 K/ps from 1,900 to 700 K, at no pressure. r²SCAN relaxed the cells to zero pressure, though a cube keeps a shear stress of about 1 GPa, and aged them: it put a vacancy (neutral, and +2) or a proton at each O, or a hydride beside each metal atom, relaxed, undid that and relaxed again, and kept any form that was over 0.04 eV lower with no O–O or metal–metal bond. A wider search can still find lower ones. A sputtered or ALD film isn't made so, and its structure may differ.", "known_errors": "Against PySCF's r²SCAN with all electrons in 11 small molecules, the gradients at In, Ga and Zn were on average 10 to 12% too small with the usual potentials, and 2 to 4% with semicore ones, which free the next s and p shells. With either they were about 4% too small at O, and 3% too large at H. In four cells of amorphous InGaZnO₄, semicore potentials raised In's by 10%, Ga's by 9% and Zn's by 4%. No value here is corrected for that. In five defects' cells with the usual potentials, a cutoff of 600 eV or four k-points moved an element's in r²SCAN by under 1% on average. No larger cell was tried, and no second code has repeated a film.", "lab_check": "Against seven measured couplings of Zn, Ga and O in crystalline oxides and hydroxides, r²SCAN's median miss was 20%, which misses our bar of 15%, LAK's 20% and HSE06's 18%. r²SCAN's were 20 to 26% too small at three Ga, 43% at the one Zn, and up to 17% too large at three O. With semicore potentials, which we tried afterwards, its median miss was 18%. We found none at In or H, or in a film.", "series": "Quadrupole couplings: single H atoms in oxygen vacancies in amorphous InGaZnO₄", "cell": {"name": "cell 6, site 161", "atoms_with_no_defect": "In24 Ga24 Zn24 O96", "side_Å": 12.75, "film's_density_g/cm³": 5.84}, "charge": "−1", "hydrogen_is": "H on metal", "metals_about_the_vacant_site_in_the_perfect_film": "InGa3", "atoms_within_4_Å_of_the_defect_or_described_below,_by_their_numbers_in_this_cell,_xyz_in_Å": "the vacant site: -0.28 0.13 -0.52; H 167: 0.00 0.00 0.00; Ga 35: -0.20 -1.33 0.80; Ga 42: -2.04 1.44 -0.72; Ga 28: 0.48 -1.44 -2.29; In 4: -0.02 1.85 -2.35; O 95: 2.06 -0.91 -1.34; O 147: -0.58 -0.28 2.60; O 140: 0.02 -2.56 -0.83; In 22: 2.52 0.95 -0.57; O 103: -3.06 -0.13 -0.99; O 142: -2.07 1.68 1.10; O 128: -1.88 -2.11 1.07; O 135: 2.63 0.18 1.52; O 125: 0.69 2.50 1.63; O 96: 1.08 -2.32 1.76; O 104: -1.37 -1.17 -3.19; O 97: 0.89 0.17 -3.47; O 150: 1.57 2.62 -1.34; In 13: -0.81 1.83 2.95; In 15: 1.33 -0.77 3.29; Ga 31: -3.09 -0.74 -2.72; Zn 56: 2.00 -3.22 0.26; Zn 68: -3.64 -1.50 0.21; Zn 58: -1.66 -3.50 -0.42; Zn 71: 2.31 1.87 2.50; In 1: -2.49 -1.17 2.85; O 101: -2.97 2.86 -1.54", "about_this_form": ["A wider search in r²SCAN has since found a lower form at this site and charge.", "Its H is bonded as at charge +1, and metals nearby trap the two further electrons. Except in Ga-rich films with no In, such forms nearly always lie over their site's form at +1 in HSE06, even with the Fermi level at the conduction edge."], "nuclei": [{"nucleus": "²H of atom 167", "is": "an H on metal", "neighbours_(and_how_many_O_each_metal_has)": "Ga at 1.56 Å (4 O); nearest O at 2.62 and 2.68 Å", "C_Q_MHz": {"r²SCAN": 0.075, "LAK": 0.078, "HSE06": 0.075}, "η": {"r²SCAN": 0.04, "LAK": 0.04, "HSE06": 0.04}}, {"nucleus": "¹⁷O of atom 125", "is": "the most changed O within 4 Å", "neighbours_(and_how_many_O_each_metal_has)": "Ga at 1.82 Å (4 O), Zn at 1.95 Å (4 O), In at 2.12 Å (6 O)", "from_the_defect_Å": 3.06, "in_the_perfect_film": "Ga at 1.85 Å (4 O), Zn at 1.99 Å (4 O), In at 2.25 Å (6 O), In at 2.43 Å (6 O)", "moved_from_there_Å": 0.2, "in_the_perfect_film_in_r²SCAN": {"C_Q_MHz": 2.77, "η": 0.29}, "C_Q_MHz": {"r²SCAN": 4.01, "LAK": 3.74, "HSE06": 4.14}, "η": {"r²SCAN": 0.27, "LAK": 0.25, "HSE06": 0.33}}, {"nucleus": "⁷¹Ga of atom 35", "is": "the nearest metal to an H on metal", "neighbours": "O at 1.87, 1.89, 2.05 and 2.12 Å; H at 1.56 Å; nearest metal Zn at 2.89 Å", "from_the_defect_Å": 1.56, "in_the_perfect_film": "O at 1.87, 1.89, 1.97, 1.99 and 2.04 Å; nearest metal Zn at 2.84 Å", "moved_from_there_Å": 0.16, "in_the_perfect_film_in_r²SCAN": {"C_Q_MHz": -7.1, "η": 0.66}, "C_Q_MHz": {"r²SCAN": -27.6, "LAK": -27.8, "HSE06": -28.1}, "η": {"r²SCAN": 0.6, "LAK": 0.62, "HSE06": 0.62}}, {"nucleus": "¹¹⁵In of atom 4", "is": "a metal with a share of the trapped electrons", "neighbours": "O at 2.04, 2.19 and 2.22 Å; nearest metal Ga at 2.63 Å", "from_the_defect_Å": 2.53, "in_the_perfect_film": "O at 2.07, 2.18, 2.18, 2.19, 2.19 and 2.22 Å; nearest metal Ga at 2.93 Å", "moved_from_there_Å": 1.82, "s_electrons_gained_in_r²SCAN": 0.2, "in_the_perfect_film_in_r²SCAN": {"C_Q_MHz": 168, "η": 0.82}, "C_Q_MHz": {"r²SCAN": -338, "LAK": -349, "HSE06": -358}, "η": {"r²SCAN": 0.47, "LAK": 0.47, "HSE06": 0.47}}, {"nucleus": "⁷¹Ga of atom 42", "is": "a metal with a share of the trapped electrons", "neighbours": "O at 1.84, 1.88 and 1.89 Å; nearest metal In at 2.63 Å", "from_the_defect_Å": 2.2, "in_the_perfect_film": "O at 1.83, 1.85, 1.88 and 1.89 Å; nearest metal Ga at 3.08 Å", "moved_from_there_Å": 0.42, "s_electrons_gained_in_r²SCAN": 0.07, "in_the_perfect_film_in_r²SCAN": {"C_Q_MHz": 15.8, "η": 0.19}, "C_Q_MHz": {"r²SCAN": -14.1, "LAK": -14.7, "HSE06": -14.5}, "η": {"r²SCAN": 0.36, "LAK": 0.27, "HSE06": 0.35}}], "other_atoms_within_4_Å": {"columns": "the atom (and its neighbours), its distance from the defect in Å, C_Q in MHz in the perfect film in r²SCAN, the same here in r²SCAN, LAK and HSE06, and η here in r²SCAN", "rows": ["Ga 28 (5 O, was 6 O) 2.49 12.1 18.4 18.5 19.0 0.12", "O 95 (In2Ga) 2.62 5.34 6.04 5.74 6.19 0.46", "O 147 (In3Ga) 2.68 2.01 2.33 2.12 2.55 0.39", "O 140 (Ga2Zn2, was InGa2Zn2) 2.69 1.46 -2.27 -2.19 -2.30 0.32", "In 22 (5 O, was 6 O) 2.75 -153 309 306 323 0.55", "O 103 (Ga2Zn) 2.83 5.37 5.12 4.76 5.33 0.62", "O 142 (In2Ga) 2.87 5.43 5.61 5.17 5.88 0.61", "O 128 (InGaZn2) 3.02 3.50 3.01 2.75 3.20 0.61", "O 135 (In2GaZn) 3.04 -3.03 3.63 3.45 3.75 0.76", "O 96 (In2GaZn) 3.11 3.29 3.20 3.00 3.36 0.61", "O 104 (Ga2Zn2) 3.17 -4.25 -4.16 -4.00 -4.32 0.48", "O 97 (InGa2Zn) 3.18 2.21 -1.91 -1.77 -2.02 0.72", "O 150 (In3) 3.21 4.27 5.91 5.48 6.21 0.38", "In 13 (6 O) 3.57 -203 211 209 220 0.44", "In 15 (6 O) 3.63 139 228 225 238 0.47", "Ga 31 (4 O) 3.67 17.6 18.3 18.3 19.0 0.88", "Zn 56 (5 O) 3.80 24.6 22.4 22.9 22.7 0.87", "Zn 68 (5 O) 3.81 18.7 16.5 17.1 16.9 0.85", "Zn 58 (4 O) 3.88 47.5 48.7 49.8 48.9 0.15", "Zn 71 (4 O) 3.88 -13.8 -10.6 -10.9 -11.1 0.56", "In 1 (6 O) 3.96 168 181 179 189 0.70", "O 101 (Ga2Zn) 3.97 5.63 4.74 4.42 4.89 0.73"]}, "run_times": ["r²SCAN ground state, with core levels and field gradients, in VASP, 2 runs (168 atoms): 497 to 705 s each on 16 vCPUs (Intel Xeon).", "LAK ground state, with core levels and field gradients, in VASP (168 atoms): 648 s on 16 vCPUs (Intel Xeon).", "HSE06 ground state, with core levels and field gradients, in VASP (168 atoms): 2,689 s on 16 vCPUs (Intel Xeon)."]}